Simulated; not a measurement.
{"formula": "Ca2FeGaO5", "space_group": "Pnma", "property": "surface energy and band edges", "of": {"face": "(0 0 1)", "termination": "2 O, with O at 0.58 Å beneath it as cut"}, "method": {"name": "r²SCAN+U (U = 2.5 eV on Fe) on a slab, with HSE06 for the band edges that are marked so", "program": "dft", "known_error": "Magnets with a gap are untested, and on ten faces of other crystals ionisation energies were on average 0.8 eV too low in r²SCAN and 0.4 eV off in HSE06, and up to 1.7 and 1.1 too low. No slab in those tests had a U."}, "notes": ["The slab was started in the crystal's magnetic order, and no other was tried at the face.", "The moments are sizes, for each element's outermost atoms, however deep those lie. Each is within a sphere whose radius is about 0.4 of its atom's shortest bond, so a change in that bond at the face changes the value by that alone.", "The cut parts a slightly buckled plane of atoms, and a face that ends in the whole plane can have very different values.", "The cut breaks 15.2 Ca–O (2.31 to 2.76 Å), 5.1 Fe–O (1.98 Å) and 2.5 Ga–O (1.89 Å) bonds per nm², for the two new faces together.", "With a U, the d or f electrons at a face may have several states, and no other was sought.", "The slab is bare and stoichiometric. A learned potential (PET-OMat) chose its cut and starting positions, from which r²SCAN+U relaxed it, with its middle held. A reconstruction may have been missed.", "The remaining notes are on the crystal's structure and ground state.", "In our tests on oxides, the gap in r²SCAN with a U missed measured ones by 0.5 eV on average, and was about as often too wide as too narrow.", "r²SCAN+U can choose the wrong magnetic order, or give one to a crystal that really has none."], "values": {"surface_energy_J_per_m2": 1.26, "ionisation_energy_eV": 5.7, "electron_affinity_eV": 3.42, "ionisation_energy_hse06_eV": 6.31, "electron_affinity_hse06_eV": 3.03, "gap_at_face_eV": 2.28, "tensile_surface_stress_averaged_over_directions_N_per_m": -0.2, "outer_atoms_move_out_from_slab_middle_A": {"O": -0.33}, "moment_within_spheres_of_topmost_atoms_μB": {"Fe": 3.67}, "their_moment_within_spheres_in_the_crystal_μB": {"Fe": 3.9}}, "structure": {"cell": {"a": 5.41, "b": 14.592, "c": 5.62}, "sites": [["Ca", "8d", 0.0225, 0.1087, 0.4745], ["Fe", "4a", 0, 0, 0], ["Ga", "4c", 0.0472, 0.25, 0.932], ["O", "4c", 0.3923, 0.25, 0.8697], ["O", "8d", 0.0331, 0.6427, 0.9227], ["O", "8d", 0.2338, 0.5166, 0.2667]], "relaxed_in": "r²SCAN+U (U = 2.5 eV on Fe)", "starting_structure": "a calculated one from the Materials Project", "slab": {"atoms": 108, "thickness_A": 16.9, "surface_cell": {"a": 5.41, "b": 14.59, "gamma": 90.0}}}, "ground_state": {"method": "r²SCAN+U", "program": "dft", "energy_above_hull_meV_per_atom": 0, "magnetic_order": "antiferromagnetic"}, "run_times": {"this_property": ["The learned potential PET-OMat, first guess at the structure, which DFT may not use (36 atoms): 9 s on 4 vCPUs (Intel Xeon).", "The learned potential PET-OMat, screening and relaxations of candidate slabs, 4 runs: from 2.8 min (at most 96 atoms, 1 face) to 12 min (at most 200 atoms, 10 faces) on 16 vCPUs (AMD EPYC), summing to 22 min.", "r²SCAN+U relaxation in a fixed cell, 6 runs (spin-polarised, cell with vacuum): from 1.7 min (72 atoms, 6 k-points, 7 steps) to 15 min (144 atoms, 10 k-points, 6 steps) on 16 vCPUs (AMD EPYC), summing to 29 min.", "r²SCAN+U single point, 18 runs (spin-polarised): from 20 s (36 atoms, 32 k-points) to 15 min (72 atoms, 100 k-points, cell with vacuum) on 16 vCPUs (AMD EPYC), summing to 61 min.", "r²SCAN+U single point with band energies, 4 runs (spin-polarised): from 15 s (36 atoms, 18 k-points, bands at 1 k-point) to 23 min (144 atoms, 18 k-points, bands at 22 k-points, cell with vacuum) on 16 vCPUs (AMD EPYC), summing to 40 min.", "HSE06 single point with band energies (36 atoms, 18 k-points, bands at 3 k-points, spin-polarised): 94 s on 16 vCPUs (AMD EPYC).", "HSE06 single point, 3 runs (72 atoms, spin-polarised, cell with vacuum): from 3.7 min (3 k-points) to 8.0 min (6 k-points) on 16 vCPUs (AMD EPYC), summing to 17 min.", "Together these used 45 vCPU-hours.", "These runs were for 4 cuts of its faces together."]}}